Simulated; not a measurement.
{"material": "amorphous SiO₂/largely crystalline HfO₂ with an oxide layer of 75% Ga and 25% Ge", "family": "dipole layers between amorphous silica and largely crystalline hafnia", "design": {"dopant": "Ge", "codopant": "Ga", "share": 75}, "added_cations_1e14_per_cm2": {"Ga": 5.44, "Ge": 1.81}, "method": "Learned potentials made this structure. NEP89 quenched the two films, and PET-MAD relaxed them, and then, with every mass set to 25 u, melted the middle of the stack at 5000 K, held it at 3200 K for 4.5 ps, cooled it to 1400 K in 9 ps and then to 100 K, and relaxed it. r²SCAN at 500 eV (PAW, Γ point, dipole correction) then relaxed it for up to 12 steps, towards 0.12 eV/Å. Atoms tagged 0 stayed where the potentials put them, and those tagged 2 moved as one body. The undoped stacks' and crystalline oxides' values were calculated beforehand in the DFT code, with the same PAW files. A threshold shift is the vacuum step of a blank, which is the same stack with a layer of HfO₂, less this stack's.", "check_against_measurements": "This method missed its check: for six elements, differences between mean shifts were 0.32 V off, where 0.25 was allowed and predicting no change gives 0.44. That supports a large change's direction, and not its size. The other quantities are unchecked. No measured shift was compared for Ga. No measured shift was compared for Ge.", "limits": "There is no silicon channel, gate metal or fixed charge, and the layer was put at the interface by hand. The potentials have no explicit long-range electrostatics. PET-MAD's energies favour large dipoles more than r²SCAN's do, so it probably exaggerates differences between layers. The slab's free faces can set its gap. The melt's height is fixed by an assumed volume for each oxide, which the added thickness mostly repeats.", "note": "This is one small glass. Its step scatters from glass to glass by 0.6 to 1.2 V, depending on the layer, so only the mean of many is a prediction. A state's shares are as the DFT code divides it among the atoms, and another division would give other shares.", "zero_of_the_shifts": "The blank only adds HfO₂ to HfO₂, which should shift nothing, yet its vacuum step lies 0.26 ± 0.05 V from that of the stack with no layer, for an unknown cause. So the zero of these shifts is unsure by about that much, and those from the blank were mostly more negative than the measured ones.", "threshold_shift_of_all_cells_V": {"mean": 0.175, "standard_error": 0.072, "cells": 128, "mean_from_the_stack_with_no_layer": 0.44}, "r2SCAN": {"vacuum_step_hafnia_less_silica_eV": -0.855, "slab_gap_eV": 2.234, "highest_filled_state_shares": {"O": 0.94, "Si": 0.0, "Hf": 0.06, "Ge": 0.0, "Ga": 0.0}, "lowest_empty_state_shares": {"O": 0.91, "Si": 0.0, "Hf": 0.05, "Ge": 0.0, "Ga": 0.03}, "threshold_shift_V": -0.67, "largest_force_left_eV_per_angstrom": 1.545, "dopants": {"Ga": {"effective_coordination_number": 4.3, "oxygen_bond_angstrom": 1.886, "share_of_its_oxygens_on_Si": 0.45, "share_of_its_oxygens_on_Hf": 0.55}, "Ge": {"effective_coordination_number": 2.41, "oxygen_bond_angstrom": 1.762, "share_of_its_oxygens_on_Si": 0.8, "share_of_its_oxygens_on_Hf": 0.2}}, "Si_O_Si_bridges": 39, "oxygens_on_one_Si": 19, "O_O_bonds": 1}, "structure_from_the_learned_potentials": {"cell_angstrom": [10.5, 10.5, 29.0], "elements": "O Si Si O O O Si O O O O Si O Si Si O Si Si O O O Si Si O O O O O O O O O Si O O O Si Si O O O Si O O O O Si O Si O Si O O O O Si O O Si Si O O Si Si O O Si O Si O O O Hf O O Hf O O Hf O O O Hf Hf Hf O O Hf O O Hf O O Hf O O O Hf O O O O O O Hf Hf O O O O O O O O O O O Hf Hf O O O O O O Hf Hf O O Hf O O Hf Hf Hf O O O O Hf O Hf Hf Hf Ge Ga O O Ge O O O Ga O O O O O Ga Ga O Ga O Ga O", "tags": "110111100111101011111011101101111001010000000011000001100111110010010000122122112221122122111222111111122111211212221221112122122211222221111221111111111111111111111", "positions_angstrom": [[1.395, 2.178, 9.514], [1.692, 8.434, 9.665], [0.545, 3.571, 9.019], [1.995, 9.996, 10.107], [0.119, 4.245, 10.434], [8.693, 9.956, 15.587], [5.952, 3.024, 11.349], [4.433, 6.752, 5.432], [5.133, 9.379, 5.928], [8.6, 9.034, 10.479], [4.83, 5.545, 9.677], [0.623, 4.214, 12.062], [8.353, 6.162, 14.451], [8.955, 9.348, 7.069], [5.304, 8.992, 12.026], [5.259, 4.156, 5.488], [9.387, 7.675, 10.879], [9.828, 6.656, 13.728], [3.58, 6.352, 16.625], [5.298, 1.786, 10.416], [8.945, 0.861, 13.354], [8.358, 6.497, 8.322], [4.924, 5.452, 16.319], [6.927, 2.457, 12.462], [4.824, 3.961, 12.034], [4.256, 7.725, 7.87], [8.902, 6.538, 9.813], [0.289, 5.646, 12.733], [6.817, 6.023, 8.246], [5.699, 9.572, 10.522], [9.019, 7.223, 12.332], [6.656, 0.617, 17.446], [5.909, 0.46, 9.688], [9.848, 2.943, 8.045], [9.446, 10.3, 8.283], [4.706, 10.326, 12.698], [4.066, 5.213, 5.866], [1.162, 0.883, 10.508], [5.896, 3.523, 7.899], [5.955, 1.586, 5.973], [10.474, 4.151, 5.756], [6.244, 3.152, 6.353], [1.408, 8.662, 8.106], [2.59, 8.597, 5.865], [10.284, 9.016, 6.143], [8.441, 7.936, 7.643], [4.61, 0.55, 14.133], [10.039, 0.724, 10.55], [6.064, 0.06, 6.587], [7.864, 3.404, 6.166], [1.165, 8.214, 6.573], [2.559, 4.74, 5.419], [1.379, 4.453, 7.922], [7.503, 0.775, 9.657], [10.269, 8.227, 14.135], [1.242, 4.994, 6.37], [0.971, 6.608, 6.402], [2.684, 7.002, 9.654], [10.123, 9.456, 15.167], [8.868, 10.458, 9.785], [6.354, 8.208, 12.959], [6.756, 4.003, 10.252], [9.262, 3.897, 6.83], [3.867, 6.323, 8.659], [4.084, 7.931, 11.736], [5.434, 0.229, 8.086], [4.122, 8.143, 6.271], [0.485, 7.923, 10.588], [6.134, 4.733, 8.96], [9.126, 5.378, 7.472], [7.634, 10.082, 6.43], [3.843, 5.244, 7.465], [5.488, 0.068, 19.235], [5.587, 7.748, 21.765], [5.585, 10.472, 21.571], [0.148, 2.693, 18.132], [9.086, 7.748, 21.763], [7.338, 5.262, 23.526], [4.153, 7.738, 18.313], [8.672, 8.664, 18.693], [9.089, 10.471, 21.572], [0.336, 2.821, 23.576], [9.086, 3.969, 23.153], [10.488, 7.635, 18.26], [5.686, 4.872, 19.502], [3.835, 5.263, 23.526], [9.084, 2.498, 21.763], [2.255, 10.268, 16.35], [3.835, 8.071, 23.578], [7.336, 2.82, 23.581], [9.204, 10.469, 19.46], [0.38, 1.204, 19.948], [2.201, 3.726, 17.676], [9.088, 9.218, 23.155], [0.337, 8.07, 23.578], [0.337, 0.013, 23.528], [6.061, 3.05, 18.637], [1.76, 5.052, 16.027], [7.093, 6.343, 19.864], [5.936, 8.64, 18.536], [7.32, 0.76, 19.968], [8.851, 6.485, 17.377], [5.714, 5.754, 14.971], [0.335, 5.263, 23.526], [2.087, 3.968, 23.152], [8.992, 4.805, 16.12], [1.312, 6.189, 17.706], [0.514, 9.281, 19.354], [7.336, 0.011, 23.528], [3.82, 4.051, 19.562], [10.395, 3.11, 13.072], [9.088, 5.222, 21.568], [3.834, 1.359, 19.935], [2.087, 10.471, 21.571], [5.587, 5.222, 21.57], [5.587, 2.497, 21.766], [0.66, 0.271, 14.704], [5.587, 3.969, 23.153], [7.336, 6.633, 22.052], [4.052, 0.654, 17.636], [7.833, 2.97, 15.57], [0.178, 3.675, 16.265], [2.087, 2.497, 21.763], [9.174, 1.272, 17.948], [3.836, 2.821, 23.579], [3.836, 1.382, 22.054], [3.953, 2.673, 18.045], [7.337, 8.07, 23.58], [2.085, 5.222, 21.57], [2.087, 9.218, 23.154], [3.851, 6.49, 19.804], [3.875, 9.271, 19.746], [0.335, 6.632, 22.052], [5.587, 9.219, 23.155], [0.335, 1.382, 22.053], [2.086, 7.749, 21.762], [3.836, 0.012, 23.529], [4.659, 3.88, 16.589], [8.705, 3.765, 17.872], [2.209, 10.421, 19.417], [6.545, 8.214, 15.996], [7.335, 1.383, 22.054], [3.836, 6.633, 22.052], [1.91, 5.112, 19.418], [3.543, 6.26, 11.771], [7.548, 2.306, 17.489], [0.484, 3.849, 19.652], [0.489, 6.625, 19.948], [0.084, 1.347, 13.257], [1.589, 1.121, 17.686], [0.494, 9.022, 16.492], [0.098, 5.916, 15.179], [7.374, 7.346, 18.265], [2.596, 8.899, 17.719], [3.873, 1.96, 14.06], [5.758, 6.007, 17.718], [1.41, 1.023, 12.126], [2.16, 3.815, 11.928], [6.937, 9.981, 16.03], [3.463, 3.507, 13.2], [3.754, 10.072, 15.101], [7.564, 1.9, 14.052], [6.198, 0.653, 14.682], [6.746, 7.195, 14.46], [2.855, 4.631, 14.499]]}, "structure_after_r2SCAN": {"cell_angstrom": [10.5, 10.5, 29.0], "elements": "O Si Si O O O Si O O O O Si O Si Si O Si Si O O O Si Si O O O O O O O O O Si O O O Si Si O O O Si O O O O Si O Si O Si O O O O Si O O Si Si O O Si Si O O Si O Si O O O Hf O O Hf O O Hf O O O Hf Hf Hf O O Hf O O Hf O O Hf O O O Hf O O O O O O Hf Hf O O O O O O O O O O O Hf Hf O O O O O O Hf Hf O O Hf O O Hf Hf Hf O O O O Hf O Hf Hf Hf Ge Ga O O Ge O O O Ga O O O O O Ga Ga O Ga O Ga O", "tags": "110111100111101011111011101101111001010000000011000001100111110010010000122122112221122122111222111111122111211212221221112122122211222221111221111111111111111111111", "positions_angstrom": [[1.432, 2.195, 9.443], [1.747, 8.434, 9.642], [0.545, 3.571, 9.019], [2.088, 10.003, 10.076], [0.149, 4.275, 10.414], [9.003, 10.219, 15.502], [6.074, 3.037, 11.276], [4.433, 6.752, 5.432], [5.133, 9.379, 5.928], [8.594, 9.083, 10.459], [4.836, 5.525, 9.668], [0.765, 4.345, 11.959], [8.646, 6.241, 14.34], [8.955, 9.348, 7.069], [5.476, 9.11, 11.98], [5.259, 4.156, 5.488], [9.419, 7.74, 10.807], [10.073, 6.806, 13.563], [3.92, 6.665, 16.266], [5.356, 1.825, 10.382], [9.12, 0.999, 13.248], [8.358, 6.497, 8.322], [5.232, 5.722, 15.957], [7.125, 2.521, 12.338], [4.955, 3.904, 12.046], [4.256, 7.725, 7.87], [8.931, 6.565, 9.803], [0.506, 5.823, 12.549], [6.817, 6.023, 8.246], [5.762, 9.607, 10.451], [9.083, 7.29, 12.277], [6.916, 0.921, 17.093], [5.964, 0.506, 9.639], [9.848, 2.943, 8.045], [9.446, 10.3, 8.283], [4.797, 10.46, 12.582], [4.066, 5.213, 5.866], [1.249, 0.89, 10.409], [5.896, 3.523, 7.899], [5.955, 1.586, 5.973], [10.474, 4.151, 5.756], [6.244, 3.152, 6.353], [1.408, 8.662, 8.106], [2.59, 8.597, 5.865], [10.284, 9.016, 6.143], [8.441, 7.936, 7.643], [4.832, 0.634, 14.031], [10.127, 0.709, 10.538], [6.064, 0.06, 6.587], [7.864, 3.404, 6.166], [1.165, 8.214, 6.573], [2.559, 4.74, 5.419], [1.379, 4.453, 7.922], [7.555, 0.849, 9.649], [10.433, 8.426, 13.912], [1.242, 4.994, 6.37], [0.971, 6.608, 6.402], [2.713, 7.033, 9.659], [10.357, 9.633, 14.957], [8.906, 10.502, 9.776], [6.664, 8.589, 12.931], [6.847, 4.047, 10.222], [9.262, 3.897, 6.83], [3.867, 6.323, 8.659], [4.381, 7.899, 11.91], [5.434, 0.229, 8.086], [4.122, 8.143, 6.271], [0.505, 8.01, 10.564], [6.134, 4.733, 8.96], [9.126, 5.378, 7.472], [7.634, 10.082, 6.43], [3.843, 5.244, 7.465], [5.9, 0.233, 19.114], [5.996, 8.107, 21.426], [5.995, 10.831, 21.233], [0.533, 3.026, 17.936], [9.495, 8.107, 21.425], [7.747, 5.621, 23.187], [4.479, 8.047, 17.93], [8.986, 9.008, 18.304], [9.498, 10.83, 21.233], [0.745, 3.18, 23.237], [9.496, 4.328, 22.814], [10.797, 7.871, 17.987], [6.081, 5.256, 19.174], [4.245, 5.622, 23.188], [9.494, 2.856, 21.425], [2.465, 10.52, 15.924], [4.245, 8.43, 23.24], [7.745, 3.179, 23.243], [9.582, 10.749, 19.126], [0.817, 1.522, 19.526], [2.529, 4.047, 17.455], [9.497, 9.577, 22.816], [0.746, 8.429, 23.239], [0.746, 0.372, 23.19], [6.481, 3.43, 18.286], [2.109, 5.321, 15.796], [7.452, 6.731, 19.463], [6.249, 8.959, 18.122], [7.715, 1.076, 19.606], [9.253, 6.729, 17.112], [5.902, 6.007, 14.539], [0.744, 5.622, 23.188], [2.496, 4.327, 22.814], [9.383, 5.021, 15.914], [1.744, 6.553, 17.416], [0.853, 9.563, 19.03], [7.745, 0.37, 23.19], [4.226, 4.327, 19.263], [10.54, 3.287, 13.021], [9.497, 5.581, 21.23], [4.25, 1.565, 19.49], [2.496, 10.83, 21.233], [5.996, 5.581, 21.232], [5.996, 2.856, 21.427], [0.877, 0.444, 14.478], [5.996, 4.328, 22.814], [7.745, 6.992, 21.714], [5.377, 1.104, 17.23], [8.123, 3.214, 15.416], [0.565, 3.898, 16.001], [2.496, 2.856, 21.425], [9.533, 1.564, 17.617], [4.246, 3.18, 23.24], [4.245, 1.741, 21.716], [4.315, 3.002, 17.792], [7.746, 8.429, 23.242], [2.495, 5.581, 21.231], [2.496, 9.577, 22.815], [4.269, 6.783, 19.423], [4.235, 9.503, 19.466], [0.745, 6.991, 21.713], [5.996, 9.578, 22.816], [0.744, 1.741, 21.715], [2.495, 8.108, 21.423], [4.246, 0.371, 23.191], [4.919, 4.166, 16.266], [9.176, 4.062, 17.716], [2.549, 10.632, 19.143], [7.074, 8.293, 15.801], [7.745, 1.742, 21.716], [4.245, 6.992, 21.714], [2.314, 5.444, 19.134], [3.822, 6.231, 12.018], [7.947, 2.668, 17.303], [0.867, 4.196, 19.419], [0.882, 6.935, 19.636], [0.23, 1.529, 13.073], [2.494, 1.443, 17.368], [0.826, 9.216, 16.221], [0.448, 6.173, 14.964], [7.712, 7.665, 17.795], [2.997, 9.342, 17.416], [3.884, 1.944, 14.114], [6.12, 6.266, 17.312], [1.563, 1.167, 11.999], [2.288, 3.886, 11.837], [7.234, 10.086, 15.697], [3.549, 3.482, 13.116], [4.154, 10.082, 15.057], [7.809, 2.124, 13.924], [6.419, 0.822, 14.512], [7.106, 7.332, 14.177], [3.163, 4.873, 14.228]]}, "run_times": ["melt and quench of 2 cells with the learned potential PET-MAD, 64 runs (165 atoms): 2,608 to 5,691 s each on 4 vCPUs (AMD EPYC, Intel Xeon).", "r²SCAN relaxation, 128 runs (165 atoms): 103 to 816 s each on 16 vCPUs (AMD EPYC, Intel Xeon).", "HSE06 single point, 4 runs (165 atoms): 396 to 759 s each on 16 vCPUs (AMD EPYC)."]}